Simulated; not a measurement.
{"formula": "SmPd2Al3", "space_group": "P6/mmm", "property": "the elastic constants, and the bulk, shear and Young's moduli, in a hybrid", "method": {"name": "small strains in a hybrid, starting from the crystal as relaxed in r²SCAN0", "program": "dft", "run_in": "r²SCAN0", "as_run": ["The DFT code strained the relaxed crystal in r²SCAN0. Its stresses are corrected for a coarse k-mesh by runs of r²SCAN. r²SCAN has next to no gap there, so a second coarse mesh checks that correction. With unscreened exchange a metal's shear constants may be further off."], "in_general": "The crystal is strained slightly along each independent direction, in the hybrid that relaxed it and its own magnetic order. Each cell's atoms are relaxed on a coarse k-mesh, and r²SCAN's change of stress on a fine one corrects for that, except in a magnetic or correlated insulator, or where a strain nearly closes r²SCAN's gap. The moduli are Hill's means at 0 K. The DFT code relaxes the crystal and each strained cell's atoms, and gives the stresses. Our own scripts combine them and fit the constants.", "caveats": ["Those differ slightly, which adds to the error of any difference between the runs, and can by itself fail a check.", "Our PAW files hold the 4f electrons of Sm in the core, as those of a trivalent ion, so its 4f moments and levels are left out unless a method treats that shell by name."]}, "notes": ["The DFT code strained the relaxed crystal in r²SCAN0. Its stresses are corrected for a coarse k-mesh by runs of r²SCAN. r²SCAN has next to no gap there, so a second coarse mesh checks that correction. With unscreened exchange a metal's shear constants may be further off."], "structure": {"cell": {"a": 5.414, "c": 4.17}, "sites": [["Sm", "1a", 0, 0, 0], ["Pd", "2c", "1/3", "2/3", 0], ["Al", "3g", 0.5, 0, 0.5]], "relaxed_in": "r²SCAN0", "starting_structure": "a measured one from the Crystallography Open Database"}, "values": {"bulk_modulus_in_GPa": 125, "shear_modulus_in_GPa": 74, "Young's_modulus_in_GPa": 185}, "notes_on_the_results": {"notes": ["Elastic constants in GPa (atoms relaxed under strains of about 2%, x along a and y in the plane of a and b): C₁₁ = 204, C₁₂ = 68.6, C₁₃ = 81.9, C₃₃ = 258, C₄₄ = 79.0.", "A polycrystal, by Hill's mean: bulk modulus 125 GPa, shear modulus 73.7 GPa, Young's modulus 185 GPa, Poisson's ratio 0.25.", "With 189 k-points on the coarse mesh in place of 150, the bulk and shear moduli are 125 and 70.8 GPa, and single strains' stiffnesses move by up to 7%.", "Held at r²SCAN0's lattice and not its own, and with its atoms relaxed, r²SCAN gives a bulk modulus of 126 GPa and a shear modulus of 67.2 GPa."], "on_the_method": {"caveats": ["With 189 k-points on the coarse mesh in place of 150, the bulk and shear moduli are 125 and 70.8 GPa, and single strains' stiffnesses move by up to 7%."]}}, "run_times": {"this_calculation": ["r²SCAN relaxation in a fixed cell for the elastic constants, 5 runs (6 atoms, 2,704 k-points): from 6 s (1 step) to 34 s (3 steps) on 16 vCPUs (AMD EPYC), summing to 88 s.", "r²SCAN0 relaxation in a fixed cell for the elastic constants, 4 runs (6 atoms, 150 k-points): from 34 s (1 step) to 3.2 min (3 steps) on 16 vCPUs, summing to 7.3 min.", "r²SCAN single point for the elastic constants, 8 runs (6 atoms): from 5 s (150 k-points) to 7 s (189 k-points) on 4 vCPUs (AMD EPYC), summing to 46 s.", "r²SCAN single point for the elastic constants, 2 runs (6 atoms, 2,704 k-points): 14 to 15 s each on 4 vCPUs (AMD EPYC).", "r²SCAN single point for the elastic constants, 2 runs (6 atoms, 2,704 k-points): 12 to 18 s each on 16 vCPUs (AMD EPYC).", "r²SCAN0 single point for the elastic constants, 4 runs (6 atoms, 189 k-points): 19 to 51 s each on 16 vCPUs (AMD EPYC), summing to 2.4 min.", "Together these used 3.2 vCPU-hours."]}}